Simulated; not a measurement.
{"formula": "C10H12INO6S", "space_group": "P1", "property": "spin–orbit splittings at the band edges", "method": {"name": "r²SCAN with spin–orbit coupling", "program": "dft", "known_error": "In our tests on 11 semiconductors with no atom heavier than tellurium, r²SCAN's split-off energies were typically 5% under the measured ones (in Carrier and Wei, arXiv:cond-mat/0403409), while its gaps are usually too narrow, and its spin splittings have had only one test against measurement (Sakano et al., arXiv:1205.3005)."}, "notes": ["The bands, and so the gap, were made self-consistent with spin–orbit coupling, with no atom moved.", "Coordinates of k are in the reciprocal axes of the conventional cell.", "The remaining notes are on the crystal's structure and ground state.", "In a crystal of molecules, the gap in r²SCAN+rVV10 was typically 35 to 45% narrower than by G₀W₀ in our tests."], "structure": {"cell": {"a": 7.275, "b": 7.991, "c": 11.037, "alpha": 100.48, "beta": 96.08, "gamma": 99.83}, "sites": [["C", "1a", 0, 0, 0], ["C", "1a", 0.0068, 0.0357, 0.1287], ["C", "1a", 0.094, 0.5329, 0.6276], ["C", "1a", 0.1209, 0.6536, 0.5354], ["C", "1a", 0.2167, 0.9478, 0.5198], ["C", "1a", 0.273, 0.4627, 0.6528], ["C", "1a", 0.3766, 0.049, 0.8692], ["C", "1a", 0.4076, 0.9326, 0.9614], ["C", "1a", 0.4444, 0.6489, 0.9767], ["C", "1a", 0.567, 0.1197, 0.8334], ["C", "1a", 0.5901, 0.6799, 0.322], ["C", "1a", 0.6164, 0.5461, 0.382], ["C", "1a", 0.6313, 0.8503, 0.3888], ["C", "1a", 0.6794, 0.58, 0.5092], ["C", "1a", 0.6962, 0.886, 0.5155], ["C", "1a", 0.7181, 0.751, 0.5756], ["C", "1a", 0.9335, 0.6934, 1.0007], ["C", "1a", 0.9462, 0.731, 0.1297], ["C", "1a", 0.9611, 0.8275, 0.9364], ["C", "1a", 0.9806, 0.9025, 0.1938], ["H", "1a", 0.0649, 0.6069, 0.7144], ["H", "1a", 0.0842, 0.9924, 0.5048], ["H", "1a", 0.2545, 0.3811, 0.7216], ["H", "1a", 0.3008, 0.3852, 0.5672], ["H", "1a", 0.3251, 0.0531, 0.5741], ["H", "1a", 0.284, 0.9707, 0.7871], ["H", "1a", 0.2601, 0.8962, 0.4317], ["H", "1a", 0.3519, 0.2638, 1.0068], ["H", "1a", 0.3222, 0.6117, 0.0222], ["H", "1a", 0.3917, 0.5695, 0.6892], ["H", "1a", 0.4704, 0.538, 0.9126], ["H", "1a", 0.548, 0.1975, 0.7633], ["H", "1a", 0.5355, 0.6508, 0.2238], ["H", "1a", 0.5683, 0.7058, 0.0453], ["H", "1a", 0.6341, 0.0135, 0.7959], ["H", "1a", 0.6137, 0.9549, 0.3414], ["H", "1a", 0.659, 0.2018, 0.9147], ["H", "1a", 0.728, 0.0183, 0.5678], ["H", "1a", 0.7639, 0.7775, 0.6749], ["H", "1a", 0.9014, 0.5601, 0.9503], ["H", "1a", 0.9398, 0.3161, 0.4929], ["H", "1a", 0.923, 0.6267, 0.1801], ["H", "1a", 0.9529, 0.8004, 0.8361], ["H", "1a", 0.9845, 0.9325, 0.2939], ["O", "1a", 0.0221, 0.3209, 0.9798], ["O", "1a", 0.0856, 0.6072, 0.4228], ["O", "1a", 0.1911, 0.8158, 0.5942], ["O", "1a", 0.2338, 0.2446, 0.3618], ["O", "1a", 0.3546, 0.3596, 0.164], ["O", "1a", 0.4064, 0.7724, 0.9012], ["O", "1a", 0.4374, -0.021, 0.0742], ["O", "1a", 0.6009, 0.258, 0.5275], ["O", "1a", 0.7165, 0.4868, 0.7211], ["O", "1a", 0.714, 0.352, 0.1478], ["O", "1a", 0.8614, 0.2167, 0.3374], ["O", "1a", 0.9823, 0.0909, 0.7859], ["N", "1a", 0.2904, 0.1932, 0.9198], ["N", "1a", 0.9363, 0.3886, 0.5802], ["S", "1a", 0.0627, 0.1619, 0.9132], ["S", "1a", 0.7237, 0.4176, 0.5924], ["I", "1a", 0.0537, 0.2854, 0.2503], ["I", "1a", 0.5515, 0.2988, 0.2545]], "relaxed_in": "r²SCAN+rVV10", "starting_structure": "a measured one from the Crystallography Open Database"}, "values": {"r²SCAN_gap_without_the_coupling_eV": 3.82, "r²SCAN_gap_with_the_coupling_eV": 3.79, "valence_top_at": "zone-boundary point k = (0.5, −0.5, 0)", "conduction_bottom_at": "near k = (−0.4, 0.29, 0.23)", "valence_spin_splitting_meV": 0, "valence_spin_splitting_coefficient_α_eV_Å": "under 0.05", "conduction_spin_splitting_meV": 12}, "ground_state": {"method": "r²SCAN+rVV10", "program": "dft", "energy_above_hull_meV_per_atom": 380, "magnetic_order": "none"}, "notes_on_the_results": {"notes": ["Without the coupling, neither edge is a threefold level that lies clear of the other bands, so no split-off energy is given.", "Spins at the valence edge: the band's two branches lie within 1 meV of each other. Near the zone-boundary point k = (0.5, −0.5, 0) they have no splitting that is linear in k, or one with a coefficient under 0.05 eV Å. The fit gives about 0.013, which is too small to be resolved here.", "Spins at the conduction edge: the band's two branches lie 12 meV apart, with their spins roughly along [2 1 0]. The edge is a valley away from the k-points at which time reversal makes them meet, so it has no linear coefficient. Of such points the band comes nearest to the edge at the zone-boundary point k = (0.5, −0.5, 0), 18 meV higher, near which its branches part by 2αk, with α of 0.09 eV Å roughly along [2 −1 0] and next to nothing across it.", "The remaining notes are on the crystal's structure and ground state.", "Its volume ends 7% smaller than in the measured structure from which it began. The calculation leaves out thermal and zero-point expansion."]}, "run_times": {"this_property": ["r²SCAN single point, 2 runs (62 atoms): 11 s (18 k-points) and 54 s (75 k-points) on 16 vCPUs.", "r²SCAN single point with band energies, 3 runs (62 atoms, 18 k-points): from 26 s (bands at 39 k-points) to 80 s (bands at 89 k-points) on 16 vCPUs, summing to 2.3 min.", "r²SCAN+SOC single point with band energies (62 atoms, 18 k-points, with a search for the band edges over many further k-points): 3.9 min on 16 vCPUs (Intel Xeon).", "Together these used 1.9 vCPU-hours."]}}